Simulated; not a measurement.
{"formula": "Ca3Fe6Sn2O16", "space_group": "Pm", "property": "relaxed structure and formation energy", "method": {"name": "r²SCAN+U (U = 2.5 eV on Fe)", "program": "dft", "known_error": "On oxides and halides with a U in our tests, it missed measured formation enthalpies by 0.03 eV per atom and volumes by 1% on average. Its competing phases and elements may have used any of our builds. Put on one zero, their energies agreed within 0.13 meV per atom in nine of ten, but about one magnetic run in fifty ended in another state."}, "notes": ["A learned potential took the relaxation's first steps, and DFT finished it. No distortion of lower symmetry was looked for, except any that an order of spins or orbitals brings, so the crystal may be unstable against one.", "The values with spin–orbit coupling rest on a further run, with no atom moved and the spins started along c. All the others leave it out.", "The hull is built from a list of measured and predicted phases of these elements, in the same method. Most of those were relaxed by a learned potential and then loosely by DFT, which in a few left the potential's cell as it was.", "The energies of the metals with a U, and of O₂, F₂ and Cl₂, each have a shift that is fitted to measured formation enthalpies.", "A label such as Ca1 counts that element's sites, in the structure's order.", "The formation energy is relative to fcc Ca, Fe's fitted energy, grey Sn and O₂'s fitted energy.", "In our tests on oxides, the gap in r²SCAN with a U missed measured ones by 0.5 eV on average, and was about as often too wide as too narrow.", "r²SCAN+U can choose the wrong magnetic order, or give one to a crystal that really has none."], "values": {"formation_energy_eV_per_atom": -2.09, "energy_above_hull_meV_per_atom": 68, "band_gap_eV": 1.57, "gap_is_direct": true, "least_direct_gap_eV": 1.57, "density_g_per_cm3": 5.1, "volume_Å3_per_atom": 11.44, "magnetic_order": "ferrimagnetic", "kind_of_order_is_decided_in_this_method": true, "net_moment_μB_per_formula_unit": 0.0, "formation_energy_with_spin_orbit_eV_per_atom": -2.088, "band_gap_with_spin_orbit_eV": 1.57, "dimensions_of_bonding": 3, "is_polar": true, "nearest_neighbours_Å": {"Fe–O": 1.91, "Sn–O": 2.0, "Ca–O": 2.36}, "neighbours": {"Ca1, Ca2 and Ca3": "8 O at 2.36 to 2.59 Å [more O from 3.22 Å]", "Fe1, Fe2, Fe3, Fe4, Fe5 and Fe6": "6 O at 1.91 to 2.21 Å [FeO₆ octahedron, uneven bonds, angles 80 to 107°]", "Sn1 and Sn2": "6 O at 2.00 to 2.13 Å [SnO₆ octahedron, angles 80 to 104°]", "O1 and O2": "2 Fe at 1.99 Å and 1 Sn at 2.00 to 2.02 Å", "O3, O9, O12 and O16": "3 Fe at 1.98 to 2.11 Å and 2 Ca at 2.38 to 2.57 Å", "O4 and O13": "3 Fe at 2.00 to 2.12 Å and 2 Ca at 2.36 to 2.38 Å", "O5 and O6": "1 Sn at 2.09 to 2.10 Å, 2 Fe at 2.14 to 2.21 Å and 2 Ca at 2.40 to 2.50 Å", "O7": "3 Fe (2 at 1.99 and 1 at 2.07 Å) and 2 Ca at 2.55 and 2.59 Å", "O8": "3 Fe (1 at 1.91 and 2 at 1.94 Å)", "O10 and O14": "1 Fe at 2.04 to 2.06 Å, 2 Sn at 2.03 to 2.04 Å and 1 Ca at 2.45 to 2.50 Å", "O11 and O15": "2 Sn at 2.12 to 2.13 Å, 1 Fe at 2.10 to 2.21 Å and 2 Ca at 2.40 to 2.43 Å"}, "shortest_distances_of_other_pairs_Å": {"Ca–Fe": 2.97, "Fe–Fe": 3.02, "Ca–Ca": 3.08, "Sn–Sn": 3.08, "Fe–Sn": 3.17, "Ca–Sn": 3.25}, "lowest_mixture_of_other_formulas": [{"formula": "Fe2O3", "space_group": "R-3c", "share_of_atoms": 0.37, "formation_energy_eV_per_atom": -1.703, "structure_is_from": "the Materials Project"}, {"formula": "CaSnO3", "space_group": "Pnma", "share_of_atoms": 0.37, "formation_energy_eV_per_atom": -2.589, "structure_is_from": "the Materials Project"}, {"formula": "CaFe2O4", "space_group": "Pnma", "share_of_atoms": 0.259, "formation_energy_eV_per_atom": -2.192, "structure_is_from": "the Materials Project"}], "energy_above_that_mixture_meV_per_atom": 68}, "structure": {"cell": {"a": 9.263, "b": 3.077, "c": 10.834, "beta": 90.41}, "sites": [["Ca", "1a", 0, 0, 0], ["Ca", "1a", 0.4966, 0, 0.8161], ["Ca", "1b", 0.5069, 0.5, 0.3109], ["Fe", "1a", 0.3171, 0, 0.0444], ["Fe", "1a", 0.8176, 0, 0.7702], ["Fe", "1b", 0.1576, 0.5, 0.7624], ["Fe", "1b", 0.1839, 0.5, 0.2657], ["Fe", "1b", 0.6661, 0.5, 0.0474], ["Fe", "1b", 0.6969, 0.5, 0.5532], ["Sn", "1a", 0.3267, 0, 0.5524], ["Sn", "1a", 0.8391, 0, 0.267], ["O", "1a", 0.0527, 0, 0.2945], ["O", "1a", 0.1387, 0, 0.6463], ["O", "1a", 0.2293, 0, 0.8769], ["O", "1a", 0.3358, 0, 0.2287], ["O", "1a", 0.5417, 0, 0.4912], ["O", "1a", 0.6356, 0, 0.1822], ["O", "1a", 0.728, 0, 0.9443], ["O", "1a", 0.8161, 0, 0.5941], ["O", "1b", 0.172, 0.5, 0.0807], ["O", "1b", 0.2853, 0.5, 0.4332], ["O", "1b", 0.3757, 0.5, 0.6804], ["O", "1b", 0.4609, 0.5, 0.9954], ["O", "1b", 0.6669, 0.5, 0.7401], ["O", "1b", 0.7678, 0.5, 0.3732], ["O", "1b", 0.8703, 0.5, 0.1334], ["O", "1b", 0.9567, 0.5, 0.8283]], "relaxed_in": "r²SCAN+U (U = 2.5 eV on Fe)", "before_relaxation": {"source": "a calculated one from the Materials Project", "space_group": "Pm", "cell": {"a": 9.358, "b": 3.108, "c": 10.958, "beta": 90.48}, "sites": [["Ca", "1a", 0, 0, 0], ["Ca", "1a", 0.4988, 0, 0.8219], ["Ca", "1b", 0.5113, 0.5, 0.3147], ["Fe", "1a", 0.3162, 0, 0.0476], ["Fe", "1a", 0.8186, 0, 0.7713], ["Fe", "1b", 0.1616, 0.5, 0.7634], ["Fe", "1b", 0.1884, 0.5, 0.2682], ["Fe", "1b", 0.6678, 0.5, 0.053], ["Fe", "1b", 0.7033, 0.5, 0.5563], ["Sn", "1a", 0.3329, 0, 0.5556], ["Sn", "1a", 0.8442, 0, 0.2702], ["O", "1a", 0.0581, 0, 0.2986], ["O", "1a", 0.1433, 0, 0.6472], ["O", "1a", 0.2289, 0, 0.878], ["O", "1a", 0.3387, 0, 0.2305], ["O", "1a", 0.5487, 0, 0.495], ["O", "1a", 0.6381, 0, 0.1865], ["O", "1a", 0.7256, 0, 0.9486], ["O", "1a", 0.8249, 0, 0.5944], ["O", "1b", 0.1724, 0.5, 0.0838], ["O", "1b", 0.2932, 0.5, 0.4351], ["O", "1b", 0.3793, 0.5, 0.6855], ["O", "1b", 0.4599, 0.5, 0.9973], ["O", "1b", 0.6707, 0.5, 0.741], ["O", "1b", 0.772, 0.5, 0.3761], ["O", "1b", 0.8721, 0.5, 0.1352], ["O", "1b", 0.9572, 0.5, 0.8311]]}}, "notes_on_the_results": {"notes": ["Through their 8 O, Ca1 and Ca2 each share faces with 2 Ca and 2 Fe, edges with 4 Fe and 1 Sn, and corners with 2 Ca, 6 Fe and 2 Sn. Through its 8 O, Ca3 shares faces with 2 Ca and 2 Fe, edges with 1 Fe and 4 Sn, and corners with 8 Fe. Through its 6 O, each Fe shares faces with 0 to 2 Ca, edges with 0 to 5 Ca, 2 to 4 Fe and 0 to 2 Sn, and corners with 0 to 6 Ca, 0 to 4 Fe (Fe–O–Fe 118 to 132°) and 0 to 4 Sn. Through its 6 O, each Sn shares edges with 3 Ca, 2 Fe and 2 Sn, and corners with 2 Ca and 4 Fe.", "No other structure of this formula was found to lie lower.", "Occupations of the d shells' natural orbitals, out of 1 for each spin, with U = 2.5 eV on Fe: Fe1, majority 1.00 × 3, 0.99 × 2 and minority 0.29, 0.25, 0.11, 0.09, 0.07; Fe2, majority 1.00 × 3, 0.99 × 2 and minority 0.27, 0.25, 0.13, 0.10, 0.07; Fe3, majority 1.00 × 3, 0.99 × 2 and minority 0.29, 0.24, 0.10, 0.09, 0.07; Fe4, majority 1.00 × 3, 0.99 × 2 and minority 0.26 × 2, 0.09, 0.08, 0.07. Other sites are left out.", "The band gap is direct, at the zone-boundary point k = (0.5, 0, −0.5). Both edges of the gap belong to the spin of the negative moments. The conduction bands are as low at the zone-boundary point k = (0.5, 0, 0), to within 0.01 eV. Here k is in the reciprocal axes of the conventional cell."]}, "run_times": {"relaxation_and_ground_state": ["The learned potential PET-OMat, first guess at the structure, which DFT may not use (27 atoms): 17 s on 4 vCPUs (AMD EPYC).", "r²SCAN+U single point, 57 runs (spin-polarised): from 9 s (27 atoms, 36 k-points, light settings) to 67 s (54 atoms, 64 k-points) on 16 vCPUs, summing to 17 min.", "r²SCAN+U single point (27 atoms, 36 k-points, light settings): 27 s on 4 vCPUs (AMD EPYC).", "r²SCAN+U relaxation, 3 runs (spin-polarised): from 28 s (27 atoms, 36 k-points, 5 steps) to 39 s (54 atoms, 16 k-points, 6 steps) on 16 vCPUs (AMD EPYC), summing to 97 s.", "r²SCAN+U single point with band energies, 3 runs (27 atoms, spin-polarised): from 26 s (24 k-points, bands at 18 k-points) to 76 s (128 k-points, bands at 86 k-points) on 16 vCPUs (AMD EPYC), summing to 2.7 min.", "r²SCAN+U+SOC single point with band energies (27 atoms, 24 k-points, bands at 18 k-points): 48 s on 16 vCPUs (AMD EPYC).", "Together these used 6.0 vCPU-hours."]}}